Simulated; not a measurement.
{"material": "Ce(111) on HfN(001) (rock salt structure)", "family": "metal films on conducting carbides and nitrides", "design": {"metal": "Ce(111)", "substrate": "HfN(001)"}, "method": "The DFT code. r²SCAN+rVV10 with PAW at 450 eV, with spin where the film is Fe, Co, Ni or Cr. A film of four planes (six for Ga, Sb and Bi) is strained to share a cell with the ceramic's slab, usually of up to 140 atoms. PET-MAD picks the best of 16 placings, and DFT relaxes the ceramic's upper half and the film's two nearest planes, with the rest of the film rigid. Each material's crystal and surface energy were calculated once beforehand, and aren't among a design's timed runs.", "check_against_measurements": {"summary": "The work of adhesion was compared with published wetting, mostly read at second hand (Samsonov 1980, Xiao 1996, Nicholas 1998, Frage 2002, and others). Nearly all is of liquid drops, whose works were divided by 0.78, the median ratio of the liquids' measured tensions to the calculated surface energies. Only six pairs on these crystals were scored, too few for a verdict. Changes between Ag, Cu, Co and Ni on TiN were 0.89 J/m² off, against 1.68 for predicting none. The one change of substrate was 2.7 J/m² off, against a single doubtful angle for Co on ZrN, so the least change is supported only for a change of metal. On TiN and TiC, Ag, Cu, Co and Sn came out 0.5 to 1.2 J/m² too high. Pairs that reacted in the laboratory or were disputed were left out, though some are allowed here, such as Co on TiC. The angle was not scored, and the height is unchecked. Those six are all on the rock salt structure. Two that were found later, Cu on Mo₂C and Ag on Ti₂SnC, were missed by 0.1 and 0.2 J/m². The second was calculated to wet fully, so its value is just twice silver's surface energy. The other structures are unchecked, as are films of Sb, Bi and compounds.", "properties": {"work of adhesion": {"bar": "missed, with an error in a change of 1.30 J/m² where at most 0.45 was allowed, on 4 independent changes where 8 were needed", "least_change_taken_as_resolved": "1.5 J/m²"}}}, "no_result": "A structure did not settle.", "run_times": ["search of a film's placings with PET-MAD (136 atoms): 154 s on 16 vCPUs (AMD EPYC).", "r²SCAN+rVV10 relaxation of a slab, 12 runs (48 to 136 atoms): 4,897 to 13,933 s each on 16 vCPUs (AMD EPYC, Intel Xeon).", "r²SCAN+rVV10 relaxation of a slab (88 atoms): 206 s on 16 vCPUs (Intel Xeon)."]}